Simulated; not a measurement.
{"formula": "BaPt2Al", "space_group": "R-3m", "property": "relaxed structure and formation energy", "method": {"name": "r²SCAN", "program": "our DFT code", "known_error": "On alloys and other crystals with few anions or none in our tests, it missed measured formation enthalpies by 0.05 eV per atom and volumes by 1.5% on average. Its competing phases and elements may have used any of our builds. Put on one zero, their energies agreed within 0.13 meV per atom in nine of ten, but about one magnetic run in fifty ended in another state."}, "notes": ["A learned potential took the relaxation's first steps, and DFT finished it. No distortion of lower symmetry was looked for, except any that an order of spins or orbitals brings, so the crystal may be unstable against one.", "The values with spin–orbit coupling rest on a further run, with no atom moved. All the others leave it out. In our tests on six compounds, our DFT code and VASP differed by 0.01 eV per atom on average in the coupling's effect on the formation energy.", "The hull is built from a list of measured and predicted phases of these elements, in the same method. Most of those were relaxed by a learned potential and then loosely by DFT, which in a few left the potential's cell as it was.", "In our tests the cohesive energies of 22 transition metals missed by 0.4 eV per atom on average, and a compound carries its elements' errors in proportion.", "The states at the Fermi level are averaged over about 0.1 eV.", "The formation energy is relative to bcc Ba, fcc Pt and fcc Al."], "values": {"formation_energy_eV_per_atom": -0.963, "energy_above_hull_meV_per_atom": 38, "cohesive_energy_eV_per_atom": 5.21, "band_gap_eV": 0.0, "states_at_fermi_level_per_eV_per_atom": 0.37, "unenhanced_sommerfeld_coefficient_mJ_per_K2_per_mol_of_atoms": 0.86, "density_g_per_cm3": 9.79, "volume_Å3_per_atom": 23.52, "magnetic_order": "none", "formation_energy_with_spin_orbit_eV_per_atom": -0.924, "band_gap_with_spin_orbit_eV": 0.0, "states_at_fermi_level_with_spin_orbit_per_eV_per_atom": 0.41, "dimensions_of_bonding": 3, "is_polar": false, "nearest_neighbours_Å": {"Pt–Al": 2.57, "Ba–Pt": 3.4}, "neighbours": {"Ba": "8 Pt (6 at 3.40 and 2 at 3.46 Å) and 6 Al at 3.82 Å", "Pt": "3 Al at 2.57 Å, 3 Pt at 2.76 Å and 4 Ba (3 at 3.40 and 1 at 3.46 Å)", "Al": "6 Pt at 2.57 Å and 6 Ba at 3.82 Å"}, "lowest_mixture_of_other_formulas": [{"formula": "PtAl", "space_group": "P2_13", "share_of_atoms": 0.5, "formation_energy_eV_per_atom": -1.11, "structure_is_from": "the Materials Project"}, {"formula": "BaPt", "space_group": "P6_3/mmc", "share_of_atoms": 0.5, "formation_energy_eV_per_atom": -0.893, "structure_is_from": "the Materials Project"}], "energy_above_that_mixture_meV_per_atom": 38}, "structure": {"cell": {"a": 4.344, "c": 17.267}, "sites": [["Ba", "3a", 0, 0, 0], ["Pt", "6c", 0, 0, 0.2002], ["Al", "3b", 0, 0, 0.5]], "relaxed_in": "r²SCAN", "before_relaxation": {"source": "a calculated one from the Alexandria database", "space_group": "R-3m", "cell": {"a": 4.361, "c": 17.45}, "sites": [["Ba", "3a", 0, 0, 0], ["Pt", "6c", 0, 0, 0.2016], ["Al", "3b", 0, 0, 0.5]]}}, "notes_on_the_results": {"notes": ["Another structure of this formula, one from Alexandria in space group Pmmn, lies 21 meV per atom below the crystal. That structure has a formation energy of −0.985 eV per atom and 23.8 Å³ per atom, and is listed with 8 atoms in its primitive cell. On its own mesh of k-points, that structure's gap is zero in r²SCAN.", "No lower state came from starting with parallel spins."]}, "run_times": {"relaxation_and_ground_state": ["The learned potential PET-MAD, first guess at the structure, which DFT may not use (4 atoms): 10 s on 4 vCPUs (Intel Xeon).", "Our DFT code, r²SCAN single point, 4 runs (4 atoms): from 8 s (320 k-points, spin-polarised, light settings) to 10 s (320 k-points, light settings) on 4 vCPUs (Intel Xeon), summing to 37 s.", "Our DFT code, r²SCAN relaxation (4 atoms, 500 k-points, 6 steps): 19 s on 4 vCPUs (Intel Xeon).", "Our DFT code, r²SCAN relaxation (4 atoms, 2,560 k-points, 6 steps): 10 s on 16 vCPUs (AMD EPYC).", "Our DFT code, r²SCAN single point with band energies (4 atoms, 500 k-points, bands at 264 k-points): 10 s on 4 vCPUs (Intel Xeon).", "Our DFT code, r²SCAN single point with density of states (4 atoms, 1,568 k-points): 17 s on 4 vCPUs (Intel Xeon).", "Our DFT code, r²SCAN+SOC single point with density of states (4 atoms, 1,568 k-points): 29 s on 16 vCPUs (Intel Xeon).", "Together these used 17 vCPU-minutes."]}}